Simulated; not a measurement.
{"material": "Na on GaN(000-1)", "family": "contacts to nitride semiconductors", "design": {"semiconductor": "GaN", "face": "(000-1)", "contact": "Na"}, "name": "Na on GaN(000-1)", "semiconductor": "GaN", "semiconductor_face": "(000-1)", "contact": "Na", "contact_structure": "bcc", "contact_space_group": "Im-3m", "spin": "none, so any magnetic order is left out", "terminating_element": null, "segregated_element": null, "method": "Periodic cells of alternating semiconductor and contact, each with two interfaces and its own orientation of the contact, which takes the strain. The learned potential PET-MAD chose each cell's endings and arrangement. Our DFT code then relaxed all but the semiconductor's middle in r²SCAN (PAW, 480 eV). A barrier joins r²SCAN's Fermi level to the bulk's HSE06 band edges through the electrostatic potential in that middle, with spin–orbit coupling in the valence edge. It is the named face's, and the interface energy is the mean of that face's and the opposite one's. The interface energy is against the bulk semiconductor and the strained contact, whose strain energy is the learned potential's, at the chemical potentials given, which are in the middle of any range that is left free, and against the pure element for any added atoms. That with no reservoir has each cell at the potentials that favour it least, of those that the two crystals allow. A relaxation has settled once its forces are under 0.12 eV/Å and the next step promises under 0.03 eV, or once they are under 0.35 eV/Å and two steps have gained under 0.03 eV.", "check_against_measurements": {"summary": "This method failed its comparison with measurements on such contacts. Against published electron barriers of 13 contacts on GaN and AlN, it was 1.16 eV off (root mean square), though studies of n-type and p-type layers differ by more than that among themselves. Within one study, the difference between two contacts was 1.00 eV off, which is worse than the 0.42 eV of predicting none. AlGaN₂, BN, most compounds and interface energies are unchecked. That comparison came before the search was made to favour stoichiometric faces, and a rerun of most of its cases was still worse than predicting none. The calculated gaps of GaN and AlN are 3.15 and 5.61 eV, against a measured 3.43 (Liu et al., MRS Proceedings) and 6.02 (Physical Review B 82, 075208, 2010). So these values are this method's, and aren't known to be a real contact's.", "properties": {}}, "notes": ["on this polar face the barrier is rough, as the potential's slope in the semiconductor's middle is followed in a straight line to the face", "every interface is clean and at 0 K; the search lets the outer 3 to 4 Å of each crystal mix, which for a reactive metal can take up most or all of the contact, as that may be only 11 Å thick", "the search is short and can miss the lowest arrangement, and the barriers have no image lowering or band bending", "the k-mesh is shifted to leave out the zone's centre, so states at a band's very edge aren't sampled; a negative barrier means that the Fermi level lies in the band, and its size is rough", "VASP supplied the band edges' small steps from the k-mesh to the true extrema, and the spin–orbit shift", "in choosing the cells, any more or less N than a stoichiometric face has was priced at whichever end of the semiconductor's range of chemical potentials favours it least", "the search could add or remove outer atoms, so the element that meets the contact needn't be the one that usually ends this face"], "electron_barrier_eV": 2.04, "hole_barrier_eV": 1.12, "hse06_band_gap_eV": 3.15, "interface_energy_J_per_m2": 1.56, "interface_energy_with_no_reservoir_J_per_m2": 1.56, "values_are": "means over the cells", "cells_without_a_result": 0, "barrier_standard_error_eV": 0.19, "barrier_standard_error_is": "from the 0.27 eV by which such a contact's cells usually scatter", "chemical_potentials_against_the_elements_eV": {"Ga": -0.65, "N": -0.65, "Na": 0.0}, "cells": [{"contact_face": "(211)", "contact_strains_percent": [6.8, 0.7], "area_angstrom2": 70.4, "formula": "Ga72N72Na26", "electron_barrier_eV": 2.1, "hole_barrier_eV": 1.05, "interface_energy_J_per_m2": 1.54, "rough_electron_barrier_at_the_opposite_face_eV": 0.19, "depth_of_the_deepest_atom_whose_bonding_differs_from_the_bulks_angstrom": 5.5, "k_mesh": [4, 2, 1], "largest_force_eV_per_angstrom": 0.082, "relaxation_settled": true, "thickest_mixed_layer_angstrom": 0.0, "contact_atoms": 26, "contact_atoms_over_3.6_angstrom_from_the_semiconductors": 12, "structure_from_the_learned_potential": {"lattice_angstrom": [[6.377, 0.0, 0.0], [0.0, 11.045, 0.0], [-2.541, 3.716, 35.778]], "species": ["Na", "Na", "Na", "Na", "Na", "Na", "Na", "Ga", "Ga", "N", "N", "N", "N", "N", "N", "N", "N", "Ga", "Ga", "Ga", "Ga", "Ga", "Ga", "Ga", "Ga", "Ga", "Ga", "Ga", "Ga", "N", "N", "N", "N", "N", "N", "N", "N", "Ga", "Ga", "Ga", "Ga", "Ga", "Ga", "Ga", "Ga", "Ga", "Ga", "N", "N", "N", "N", "N", "N", "N", "N", "Ga", "Ga", "Ga", "Ga", "Ga", "Ga", "Ga", "Ga", "N", "N", "N", "N", "N", "N", "N", "N", "Ga", "Ga", "Ga", "Ga", "Ga", "Ga", "Ga", "Ga", "N", "N", "N", "N", "N", "N", "N", "N", "Ga", "Ga", "Ga", "Ga", "Ga", "Ga", "Ga", "Ga", "N", "N", "N", "N", "N", "N", "N", "N", "Ga", "Ga", "Ga", "Ga", "Ga", "Ga", "Ga", "Ga", "N", "N", "N", "N", "N", "N", "N", "N", "Ga", "Ga", "Ga", "Ga", "Ga", "Ga", "Ga", "Ga", "N", "N", "N", "N", "N", "N", "N", "N", "Ga", "Ga", "Ga", "Ga", "Ga", "Ga", "Ga", "Ga", "N", "N", "N", "N", "N", "N", "N", "N", "Na", "Na", "Na", "Na", "Na", "Na", "Na", "Na", "Na", "Na", "Na", "Na", "Na", "Na", "Na", "Na", "Na", "Na", "Na"], "cartesian_positions_angstrom": [[0.656, 4.031, -16.551], [-0.264, 9.465, -13.929], [5.76, 1.836, -13.57], [2.547, 0.34, -13.705], [3.082, 7.589, -13.562], [-0.258, 6.118, -13.394], [2.963, 3.955, -13.608], [1.406, 2.712, -11.502], [1.393, 8.583, -11.254], [4.662, 0.901, -11.279], [4.603, 6.601, -11.381], [1.344, 6.707, -10.734], [1.478, 0.987, -10.225], [2.969, 3.729, -10.914], [-0.063, 3.742, -10.696], [-0.18, 9.274, -10.151], [3.05, 9.256, -10.163], [6.104, 5.666, -10.556], [2.997, 5.682, -10.762], [4.637, 2.772, -10.723], [3.102, 0.058, -10.616], [6.254, 0.053, -10.706], [4.628, 8.329, -10.648], [2.931, 3.733, -8.695], [-0.097, 3.712, -8.593], [1.48, 0.989, -8.189], [1.391, 6.646, -8.586], [3.088, 9.258, -8.141], [-0.154, 9.261, -8.139], [2.996, 5.639, -8.816], [6.122, 5.637, -8.468], [4.592, 2.772, -8.772], [3.097, 0.082, -7.54], [6.254, 0.083, -7.53], [4.654, 8.268, -7.528], [1.465, 2.893, -7.704], [1.471, 8.309, -7.592], [4.434, 6.254, -7.706], [4.67, 1.282, -7.593], [0.033, 5.524, -5.221], [1.57, 8.251, -5.591], [-0.01, 0.002, -5.514], [1.596, 2.825, -5.63], [3.342, 5.502, -5.626], [4.765, 8.33, -5.529], [3.126, -0.008, -5.505], [4.739, 2.678, -5.57], [4.859, 6.51, -4.811], [6.388, 9.2, -4.919], [4.752, 0.828, -4.818], [6.351, 3.665, -4.932], [1.67, 6.414, -4.955], [3.138, 9.186, -4.915], [1.563, 0.982, -4.933], [3.189, 3.683, -4.903], [4.783, 6.443, -2.917], [6.377, 9.204, -2.917], [4.783, 0.92, -2.917], [6.377, 3.682, -2.917], [1.594, 6.443, -2.917], [3.188, 9.204, -2.917], [1.594, 0.92, -2.917], [3.188, 3.682, -2.917], [0.0, 5.522, -2.277], [1.594, 8.284, -2.277], [0.0, 0.0, -2.277], [1.594, 2.761, -2.277], [3.188, 5.522, -2.277], [4.783, 8.284, -2.277], [3.188, 0.0, -2.277], [4.783, 2.761, -2.277], [0.0, 5.522, -0.32], [1.594, 8.284, -0.32], [0.0, 0.0, -0.32], [1.594, 2.761, -0.32], [3.188, 5.522, -0.32], [4.783, 8.284, -0.32], [3.188, 0.0, -0.32], [4.783, 2.761, -0.32], [4.783, 6.443, 0.32], [6.377, 9.204, 0.32], [4.783, 0.92, 0.32], [6.377, 3.682, 0.32], [1.594, 6.443, 0.32], [3.188, 9.204, 0.32], [1.594, 0.92, 0.32], [3.188, 3.682, 0.32], [4.783, 6.443, 2.277], [6.377, 9.204, 2.277], [4.783, 0.92, 2.277], [6.377, 3.682, 2.277], [1.594, 6.443, 2.277], [3.188, 9.204, 2.277], [1.594, 0.92, 2.277], [3.188, 3.682, 2.277], [0.0, 5.522, 2.917], [1.594, 8.284, 2.917], [0.0, 0.0, 2.917], [1.594, 2.761, 2.917], [3.188, 5.522, 2.917], [4.783, 8.284, 2.917], [3.188, 0.0, 2.917], [4.783, 2.761, 2.917], [0.002, 5.525, 4.874], [1.595, 8.287, 4.874], [0.001, 0.003, 4.874], [1.595, 2.763, 4.874], [3.189, 5.525, 4.874], [4.784, 8.288, 4.874], [3.19, 0.003, 4.874], [4.784, 2.764, 4.874], [4.783, 6.446, 5.504], [6.377, 9.208, 5.506], [4.784, 0.923, 5.506], [6.377, 3.684, 5.506], [1.594, 6.446, 5.506], [3.189, 9.207, 5.506], [1.594, 0.922, 5.507], [3.189, 3.683, 5.504], [1.596, 0.925, 7.466], [3.189, 3.686, 7.464], [3.19, 9.208, 7.466], [0.0, 9.208, 7.466], [6.378, 3.686, 7.465], [4.784, 0.925, 7.465], [1.596, 6.447, 7.466], [4.783, 6.447, 7.463], [1.594, 2.765, 8.09], [4.783, 8.287, 8.093], [0.0, 5.528, 8.089], [4.783, 2.765, 8.091], [3.19, 5.526, 8.092], [0.001, 0.004, 8.091], [1.594, 8.288, 8.092], [3.189, 11.049, 8.092], [1.597, 2.768, 10.046], [4.785, 8.289, 10.049], [0.003, 0.005, 10.048], [6.38, 5.529, 10.046], [4.785, 2.767, 10.047], [1.598, 8.29, 10.048], [3.192, 0.006, 10.048], [3.192, 5.528, 10.047], [0.001, 3.687, 10.753], [4.787, 6.446, 10.755], [3.188, 3.688, 10.754], [0.0, 9.209, 10.757], [4.786, 0.926, 10.756], [1.598, 6.45, 10.754], [1.598, 0.925, 10.755], [3.19, 9.209, 10.758], [1.577, 4.619, 12.31], [6.402, 1.84, 12.312], [6.388, 7.377, 12.316], [4.768, 10.142, 12.323], [1.591, 10.12, 12.319], [3.198, 1.856, 12.319], [3.211, 7.358, 12.317], [4.778, 4.599, 12.314], [5.628, 9.528, 15.893], [5.524, 2.216, 15.827], [2.416, 7.77, 15.893], [2.371, 11.445, 15.847], [2.363, 4.043, 15.784], [5.556, 5.926, 15.82], [4.57, 11.373, 18.963], [4.443, 4.087, 18.819], [1.392, 9.588, 19.078], [1.286, 2.24, 18.995], [1.3, 5.903, 18.936]]}, "structure_relaxed_in_r2scan": {"lattice_angstrom": [[6.377, 0.0, 0.0], [0.0, 11.045, 0.0], [-2.64, 3.833, 35.481]], "species": ["Na", "Na", "Na", "Na", "Na", "Na", "Na", "Ga", "Ga", "N", "N", "N", "N", "N", "N", "N", "N", "Ga", "Ga", "Ga", "Ga", "Ga", "Ga", "Ga", "Ga", "Ga", "Ga", "Ga", "Ga", "N", "N", "N", "N", "N", "N", "N", "N", "Ga", "Ga", "Ga", "Ga", "Ga", "Ga", "Ga", "Ga", "Ga", "Ga", "N", "N", "N", "N", "N", "N", "N", "N", "Ga", "Ga", "Ga", "Ga", "Ga", "Ga", "Ga", "Ga", "N", "N", "N", "N", "N", "N", "N", "N", "Ga", "Ga", "Ga", "Ga", "Ga", "Ga", "Ga", "Ga", "N", "N", "N", "N", "N", "N", "N", "N", "Ga", "Ga", "Ga", "Ga", "Ga", "Ga", "Ga", "Ga", "N", "N", "N", "N", "N", "N", "N", "N", "Ga", "Ga", "Ga", "Ga", "Ga", "Ga", "Ga", "Ga", "N", "N", "N", "N", "N", "N", "N", "N", "Ga", "Ga", "Ga", "Ga", "Ga", "Ga", "Ga", "Ga", "N", "N", "N", "N", "N", "N", "N", "N", "Ga", "Ga", "Ga", "Ga", "Ga", "Ga", "Ga", "Ga", "N", "N", "N", "N", "N", "N", "N", "N", "Na", "Na", "Na", "Na", "Na", "Na", "Na", "Na", "Na", "Na", "Na", "Na", "Na", "Na", "Na", "Na", "Na", "Na", "Na"], "cartesian_positions_angstrom": [[0.746, 3.948, -16.592], [0.059, 9.426, -13.948], [5.958, 1.836, -13.708], [2.971, 0.348, -13.535], [3.159, 7.548, -13.522], [-0.278, 5.956, -13.448], [2.91, 3.922, -13.621], [1.396, 2.695, -11.465], [1.387, 8.63, -11.183], [4.627, 0.897, -11.363], [4.585, 6.629, -11.376], [1.328, 6.743, -10.714], [1.473, 0.992, -10.206], [2.958, 3.749, -10.957], [-0.075, 3.778, -10.733], [-0.204, 9.311, -10.13], [3.047, 9.283, -10.133], [6.085, 5.699, -10.561], [2.98, 5.701, -10.775], [4.633, 2.762, -10.802], [3.137, 0.101, -10.533], [6.328, 0.015, -11.008], [4.623, 8.357, -10.651], [2.929, 3.706, -8.751], [-0.124, 3.69, -8.636], [1.445, 0.987, -8.2], [1.385, 6.643, -8.588], [3.076, 9.257, -8.123], [-0.168, 9.286, -8.153], [2.986, 5.622, -8.835], [6.108, 5.626, -8.476], [4.578, 2.729, -8.869], [3.075, 0.083, -7.536], [6.246, 0.083, -7.503], [4.647, 8.271, -7.519], [1.451, 2.899, -7.726], [1.454, 8.309, -7.587], [4.412, 6.245, -7.709], [4.663, 1.31, -7.597], [0.027, 5.522, -5.223], [1.558, 8.258, -5.591], [-0.023, 0.015, -5.512], [1.589, 2.83, -5.641], [3.339, 5.504, -5.618], [4.76, 8.331, -5.531], [3.127, 0.006, -5.509], [4.732, 2.675, -5.594], [4.861, 6.519, -4.806], [6.38, 9.205, -4.91], [4.746, 0.823, -4.797], [6.352, 3.671, -4.921], [1.661, 6.42, -4.943], [3.133, 9.193, -4.913], [1.56, 0.984, -4.925], [3.178, 3.687, -4.893], [4.783, 6.443, -2.917], [6.377, 9.204, -2.917], [4.783, 0.92, -2.917], [6.377, 3.682, -2.917], [1.594, 6.443, -2.917], [3.188, 9.204, -2.917], [1.594, 0.92, -2.917], [3.188, 3.682, -2.917], [0.0, 5.522, -2.277], [1.594, 8.284, -2.277], [0.0, 0.0, -2.277], [1.594, 2.761, -2.277], [3.188, 5.522, -2.277], [4.783, 8.284, -2.277], [3.188, 0.0, -2.277], [4.783, 2.761, -2.277], [0.0, 5.522, -0.32], [1.594, 8.284, -0.32], [0.0, 0.0, -0.32], [1.594, 2.761, -0.32], [3.188, 5.522, -0.32], [4.783, 8.284, -0.32], [3.188, 0.0, -0.32], [4.783, 2.761, -0.32], [4.783, 6.443, 0.32], [6.377, 9.204, 0.32], [4.783, 0.92, 0.32], [6.377, 3.682, 0.32], [1.594, 6.443, 0.32], [3.188, 9.204, 0.32], [1.594, 0.92, 0.32], [3.188, 3.682, 0.32], [4.783, 6.443, 2.277], [6.377, 9.204, 2.277], [4.783, 0.92, 2.277], [6.377, 3.682, 2.277], [1.594, 6.443, 2.277], [3.188, 9.204, 2.277], [1.594, 0.92, 2.277], [3.188, 3.682, 2.277], [0.0, 5.522, 2.917], [1.594, 8.284, 2.917], [0.0, 0.0, 2.917], [1.594, 2.761, 2.917], [3.188, 5.522, 2.917], [4.783, 8.284, 2.917], [3.188, 0.0, 2.917], [4.783, 2.761, 2.917], [0.001, 5.524, 4.88], [1.595, 8.286, 4.88], [0.001, 0.002, 4.879], [1.595, 2.763, 4.879], [3.189, 5.524, 4.88], [4.783, 8.286, 4.879], [3.189, 0.002, 4.879], [4.784, 2.763, 4.88], [4.784, 6.445, 5.504], [6.378, 9.206, 5.504], [4.784, 0.922, 5.505], [6.378, 3.684, 5.504], [1.595, 6.445, 5.504], [3.189, 9.206, 5.504], [1.595, 0.922, 5.504], [3.189, 3.684, 5.504], [1.596, 0.921, 7.469], [3.19, 3.682, 7.468], [3.19, 9.205, 7.469], [0.002, 9.205, 7.469], [6.378, 3.682, 7.469], [4.784, 0.921, 7.47], [1.596, 6.444, 7.469], [4.784, 6.444, 7.469], [1.596, 2.762, 8.091], [4.784, 8.285, 8.091], [0.002, 5.523, 8.089], [4.784, 2.763, 8.09], [3.19, 5.523, 8.089], [0.002, 0.001, 8.09], [1.596, 8.285, 8.091], [3.19, 11.046, 8.091], [1.597, 2.764, 10.053], [4.785, 8.287, 10.055], [0.002, 0.003, 10.052], [6.378, 5.526, 10.051], [4.784, 2.764, 10.053], [1.596, 8.288, 10.054], [3.191, 0.004, 10.053], [3.191, 5.526, 10.051], [0.001, 3.684, 10.754], [4.786, 6.445, 10.754], [3.19, 3.685, 10.756], [0.001, 9.208, 10.757], [4.785, 0.924, 10.752], [1.597, 6.447, 10.75], [1.598, 0.922, 10.755], [3.19, 9.207, 10.758], [1.583, 4.619, 12.323], [6.39, 1.839, 12.327], [6.386, 7.371, 12.34], [4.777, 10.141, 12.333], [1.59, 10.123, 12.338], [3.196, 1.85, 12.343], [3.2, 7.358, 12.328], [4.781, 4.6, 12.337], [5.613, 9.545, 15.843], [5.574, 2.157, 15.788], [2.41, 7.751, 15.823], [2.403, 11.425, 15.837], [2.347, 4.031, 15.72], [5.564, 5.956, 15.758], [4.587, 11.316, 18.772], [4.503, 4.087, 18.596], [1.357, 9.582, 18.857], [1.339, 2.23, 18.874], [1.294, 5.913, 18.728]]}}, {"contact_face": "(110)", "contact_strains_percent": [6.8, 4.6], "area_angstrom2": 70.4, "formula": "Ga72N72Na23", "electron_barrier_eV": 1.97, "hole_barrier_eV": 1.19, "interface_energy_J_per_m2": 1.58, "rough_electron_barrier_at_the_opposite_face_eV": 0.97, "depth_of_the_deepest_atom_whose_bonding_differs_from_the_bulks_angstrom": 5.2, "k_mesh": [4, 2, 1], "largest_force_eV_per_angstrom": 0.109, "relaxation_settled": true, "thickest_mixed_layer_angstrom": 0.0, "contact_atoms": 23, "contact_atoms_over_3.6_angstrom_from_the_semiconductors": 10, "structure_from_the_learned_potential": {"lattice_angstrom": [[-3.188, 5.523, 0.0], [-7.971, -8.284, 0.0], [2.113, 3.648, 35.213]], "species": ["Na", "Na", "Na", "Na", "Na", "Na", "Na", "Na", "Na", "Na", "Ga", "N", "N", "N", "N", "N", "N", "Ga", "Ga", "N", "Ga", "Ga", "Ga", "Ga", "N", "Ga", "Ga", "Ga", "Ga", "Ga", "N", "N", "N", "N", "N", "N", "N", "Ga", "Ga", "Ga", "N", "Ga", "Ga", "Ga", "Ga", "Ga", "Ga", "Ga", "Ga", "Ga", "N", "N", "N", "N", "N", "N", "N", "N", "Ga", "Ga", "Ga", "Ga", "Ga", "Ga", "Ga", "Ga", "N", "N", "N", "N", "N", "N", "N", "N", "Ga", "Ga", "Ga", "Ga", "Ga", "Ga", "Ga", "Ga", "N", "N", "N", "N", "N", "N", "N", "N", "Ga", "Ga", "Ga", "Ga", "Ga", "Ga", "Ga", "Ga", "N", "N", "N", "N", "N", "N", "N", "N", "Ga", "Ga", "Ga", "Ga", "Ga", "Ga", "Ga", "Ga", "N", "N", "N", "N", "N", "N", "N", "N", "Ga", "Ga", "Ga", "Ga", "Ga", "Ga", "Ga", "Ga", "N", "N", "N", "N", "N", "N", "N", "N", "Ga", "Ga", "Ga", "Ga", "Ga", "Ga", "Ga", "Ga", "N", "N", "N", "N", "N", "N", "N", "N", "Na", "Na", "Na", "Na", "Na", "Na", "Na", "Na", "Na", "Na", "Na", "Na", "Na"], "cartesian_positions_angstrom": [[-5.09, 1.004, -16.642], [-1.752, -0.803, -16.277], [-8.935, -1.217, -16.338], [-9.318, -5.149, -16.461], [-5.526, -2.859, -16.681], [-4.624, -1.163, -13.541], [-7.145, 0.941, -13.724], [-7.478, -3.904, -13.536], [-7.897, -7.514, -13.378], [-3.076, 1.893, -13.364], [-5.187, -3.121, -11.282], [-5.185, 0.512, -11.497], [-1.902, 0.636, -11.526], [-8.189, -4.828, -11.244], [-9.845, -2.104, -11.222], [-3.549, 3.31, -10.939], [-3.519, -2.245, -10.595], [-6.647, -5.801, -10.833], [-0.369, -0.244, -10.739], [-5.08, -4.893, -10.223], [-5.157, 2.394, -11.16], [-9.77, -5.868, -10.739], [-8.301, -3.026, -10.749], [-3.467, -0.244, -10.789], [-6.684, -2.139, -10.213], [-6.68, -0.309, -10.696], [-3.511, -2.11, -8.554], [-5.108, -4.82, -8.194], [-6.679, -2.097, -8.19], [-3.494, 3.404, -8.652], [-3.615, -0.179, -8.855], [-8.29, -2.977, -7.547], [-6.676, -5.731, -7.524], [-9.819, -5.845, -8.796], [-8.346, -8.495, -8.802], [-6.62, -0.189, -7.604], [-5.02, 2.631, -7.748], [-10.133, -2.19, -7.634], [-2.005, 0.617, -7.965], [-8.511, -4.97, -7.625], [-5.001, -2.936, -7.625], [-5.025, 0.735, -8.032], [-8.004, -2.791, -5.504], [-6.42, -0.042, -5.535], [-4.824, 2.766, -5.581], [-6.406, -5.547, -5.496], [-4.796, -2.773, -5.604], [-3.064, 0.066, -5.623], [-9.564, -5.53, -5.502], [-0.009, 0.015, -5.499], [-9.527, -1.832, -4.826], [-4.792, -4.605, -4.93], [-3.213, -1.819, -4.972], [-7.94, -4.586, -4.822], [-6.384, -1.868, -4.935], [-4.79, 0.904, -4.992], [-3.238, 3.659, -4.906], [-1.56, 0.948, -4.778], [-9.565, -1.841, -2.917], [-4.783, -4.602, -2.917], [-3.188, -1.841, -2.917], [-7.971, -4.602, -2.917], [-6.377, -1.841, -2.917], [-4.783, 0.92, -2.917], [-3.188, 3.682, -2.917], [-1.594, 0.92, -2.917], [-7.971, -2.761, -2.277], [-6.377, 0.0, -2.277], [-4.783, 2.761, -2.277], [-6.377, -5.522, -2.277], [-4.783, -2.761, -2.277], [-3.188, 0.0, -2.277], [-9.565, -5.522, -2.277], [0.0, 0.0, -2.277], [-7.971, -2.761, -0.32], [-6.377, 0.0, -0.32], [-4.783, 2.761, -0.32], [-6.377, -5.522, -0.32], [-4.783, -2.761, -0.32], [-3.188, 0.0, -0.32], [-9.565, -5.522, -0.32], [0.0, 0.0, -0.32], [-9.565, -1.841, 0.32], [-4.783, -4.602, 0.32], [-3.188, -1.841, 0.32], [-7.971, -4.602, 0.32], [-6.377, -1.841, 0.32], [-4.783, 0.92, 0.32], [-3.188, 3.682, 0.32], [-1.594, 0.92, 0.32], [-9.565, -1.841, 2.277], [-4.783, -4.602, 2.277], [-3.188, -1.841, 2.277], [-7.971, -4.602, 2.277], [-6.377, -1.841, 2.277], [-4.783, 0.92, 2.277], [-3.188, 3.682, 2.277], [-1.594, 0.92, 2.277], [-7.971, -2.761, 2.917], [-6.377, 0.0, 2.917], [-4.783, 2.761, 2.917], [-6.377, -5.522, 2.917], [-4.783, -2.761, 2.917], [-3.188, 0.0, 2.917], [-9.565, -5.522, 2.917], [0.0, 0.0, 2.917], [-7.97, -2.759, 4.872], [-6.376, 0.002, 4.873], [-4.781, 2.764, 4.872], [-6.376, -5.52, 4.872], [-4.782, -2.759, 4.873], [-3.187, 0.003, 4.872], [-9.564, -5.52, 4.872], [0.001, 0.003, 4.872], [-9.565, -1.839, 5.506], [-4.783, -4.6, 5.505], [-3.188, -1.839, 5.505], [-7.971, -4.6, 5.506], [-6.377, -1.839, 5.505], [-4.782, 0.923, 5.505], [-3.188, 3.684, 5.505], [-1.594, 0.923, 5.505], [-9.564, -1.837, 7.464], [-4.783, 0.924, 7.463], [-3.188, -1.838, 7.463], [-3.188, 3.685, 7.464], [-1.593, 0.924, 7.463], [-6.376, -1.837, 7.464], [-4.782, -4.599, 7.463], [-7.97, -4.598, 7.464], [-7.971, -8.28, 8.089], [-3.188, 0.003, 8.089], [-6.376, -5.519, 8.092], [-4.783, 2.764, 8.09], [-4.782, -2.758, 8.09], [-7.971, -2.758, 8.091], [-6.377, 0.004, 8.091], [-9.565, -5.519, 8.091], [-7.967, -8.277, 10.045], [-3.185, 0.006, 10.043], [-4.78, -2.757, 10.045], [-7.969, -2.755, 10.047], [-4.78, 2.765, 10.046], [-6.373, -5.516, 10.048], [-6.375, 0.006, 10.047], [-9.563, -5.517, 10.047], [-1.592, 0.927, 10.755], [-3.185, -1.836, 10.753], [-6.374, -1.835, 10.753], [-3.188, 3.687, 10.754], [-4.782, -4.596, 10.758], [-7.969, -4.597, 10.756], [-4.781, 0.924, 10.754], [-9.562, -1.837, 10.756], [-1.587, -0.895, 12.3], [-6.39, -3.657, 12.316], [-4.768, -0.929, 12.297], [-7.946, -6.433, 12.314], [-9.575, -3.696, 12.312], [-7.96, -0.906, 12.326], [-3.2, 1.844, 12.321], [-6.375, 1.842, 12.326], [-8.99, -2.516, 15.76], [-1.395, 1.868, 15.766], [-1.824, -2.066, 15.794], [-5.405, -0.383, 15.796], [-5.577, -4.262, 15.896]]}, "structure_relaxed_in_r2scan": {"lattice_angstrom": [[-3.188, 5.523, 0.0], [-7.971, -8.284, 0.0], [2.118, 3.636, 35.032]], "species": ["Na", "Na", "Na", "Na", "Na", "Na", "Na", "Na", "Na", "Na", "Ga", "N", "N", "N", "N", "N", "N", "Ga", "Ga", "N", "Ga", "Ga", "Ga", "Ga", "N", "Ga", "Ga", "Ga", "Ga", "Ga", "N", "N", "N", "N", "N", "N", "N", "Ga", "Ga", "Ga", "N", "Ga", "Ga", "Ga", "Ga", "Ga", "Ga", "Ga", "Ga", "Ga", "N", "N", "N", "N", "N", "N", "N", "N", "Ga", "Ga", "Ga", "Ga", "Ga", "Ga", "Ga", "Ga", "N", "N", "N", "N", "N", "N", "N", "N", "Ga", "Ga", "Ga", "Ga", "Ga", "Ga", "Ga", "Ga", "N", "N", "N", "N", "N", "N", "N", "N", "Ga", "Ga", "Ga", "Ga", "Ga", "Ga", "Ga", "Ga", "N", "N", "N", "N", "N", "N", "N", "N", "Ga", "Ga", "Ga", "Ga", "Ga", "Ga", "Ga", "Ga", "N", "N", "N", "N", "N", "N", "N", "N", "Ga", "Ga", "Ga", "Ga", "Ga", "Ga", "Ga", "Ga", "N", "N", "N", "N", "N", "N", "N", "N", "Ga", "Ga", "Ga", "Ga", "Ga", "Ga", "Ga", "Ga", "N", "N", "N", "N", "N", "N", "N", "N", "Na", "Na", "Na", "Na", "Na", "Na", "Na", "Na", "Na", "Na", "Na", "Na", "Na"], "cartesian_positions_angstrom": [[-5.067, 0.993, -16.63], [-1.752, -0.826, -16.269], [-8.926, -1.195, -16.292], [-9.342, -5.168, -16.464], [-5.536, -2.832, -16.651], [-4.666, -1.161, -13.529], [-7.139, 0.979, -13.795], [-7.482, -3.945, -13.563], [-7.888, -7.584, -13.388], [-3.072, 1.939, -13.39], [-5.195, -3.146, -11.268], [-5.196, 0.487, -11.482], [-1.923, 0.617, -11.563], [-8.202, -4.849, -11.241], [-9.864, -2.123, -11.213], [-3.547, 3.299, -11.059], [-3.51, -2.269, -10.606], [-6.672, -5.826, -10.79], [-0.401, -0.276, -10.766], [-5.095, -4.912, -10.21], [-5.152, 2.374, -11.201], [-9.799, -5.892, -10.77], [-8.318, -3.048, -10.736], [-3.476, -0.266, -10.804], [-6.696, -2.158, -10.21], [-6.697, -0.326, -10.698], [-3.502, -2.117, -8.568], [-5.1, -4.816, -8.186], [-6.673, -2.096, -8.189], [-3.475, 3.41, -8.607], [-3.617, -0.188, -8.878], [-8.278, -2.968, -7.549], [-6.67, -5.723, -7.531], [-9.831, -5.864, -8.837], [-8.372, -8.508, -8.832], [-6.607, -0.188, -7.603], [-5.02, 2.63, -7.745], [-10.144, -2.195, -7.631], [-2.02, 0.607, -7.977], [-8.53, -4.973, -7.622], [-4.992, -2.932, -7.627], [-4.989, 0.732, -7.987], [-8.015, -2.798, -5.505], [-6.427, -0.045, -5.534], [-4.818, 2.778, -5.569], [-6.42, -5.553, -5.496], [-4.798, -2.773, -5.601], [-3.061, 0.076, -5.621], [-9.562, -5.519, -5.518], [-0.0, 0.019, -5.514], [-9.522, -1.827, -4.812], [-4.796, -4.605, -4.932], [-3.216, -1.816, -4.968], [-7.937, -4.584, -4.81], [-6.386, -1.87, -4.934], [-4.798, 0.908, -4.992], [-3.233, 3.666, -4.889], [-1.557, 0.95, -4.782], [-9.565, -1.841, -2.917], [-4.783, -4.602, -2.917], [-3.188, -1.841, -2.917], [-7.971, -4.602, -2.917], [-6.377, -1.841, -2.917], [-4.783, 0.92, -2.917], [-3.188, 3.682, -2.917], [-1.594, 0.92, -2.917], [-7.971, -2.761, -2.277], [-6.377, 0.0, -2.277], [-4.783, 2.761, -2.277], [-6.377, -5.522, -2.277], [-4.783, -2.761, -2.277], [-3.188, 0.0, -2.277], [-9.565, -5.522, -2.277], [0.0, 0.0, -2.277], [-7.971, -2.761, -0.32], [-6.377, 0.0, -0.32], [-4.783, 2.761, -0.32], [-6.377, -5.522, -0.32], [-4.783, -2.761, -0.32], [-3.188, 0.0, -0.32], [-9.565, -5.522, -0.32], [0.0, 0.0, -0.32], [-9.565, -1.841, 0.32], [-4.783, -4.602, 0.32], [-3.188, -1.841, 0.32], [-7.971, -4.602, 0.32], [-6.377, -1.841, 0.32], [-4.783, 0.92, 0.32], [-3.188, 3.682, 0.32], [-1.594, 0.92, 0.32], [-9.565, -1.841, 2.277], [-4.783, -4.602, 2.277], [-3.188, -1.841, 2.277], [-7.971, -4.602, 2.277], [-6.377, -1.841, 2.277], [-4.783, 0.92, 2.277], [-3.188, 3.682, 2.277], [-1.594, 0.92, 2.277], [-7.971, -2.761, 2.917], [-6.377, 0.0, 2.917], [-4.783, 2.761, 2.917], [-6.377, -5.522, 2.917], [-4.783, -2.761, 2.917], [-3.188, 0.0, 2.917], [-9.565, -5.522, 2.917], [0.0, 0.0, 2.917], [-7.971, -2.761, 4.875], [-6.377, 0.0, 4.876], [-4.783, 2.762, 4.876], [-6.377, -5.522, 4.875], [-4.783, -2.761, 4.876], [-3.189, 0.0, 4.876], [-9.566, -5.522, 4.875], [-0.0, 0.0, 4.875], [-9.566, -1.84, 5.505], [-4.783, -4.602, 5.505], [-3.189, -1.84, 5.505], [-7.971, -4.602, 5.506], [-6.377, -1.84, 5.506], [-4.783, 0.921, 5.505], [-3.189, 3.682, 5.505], [-1.594, 0.921, 5.505], [-9.563, -1.839, 7.465], [-4.781, 0.923, 7.466], [-3.186, -1.839, 7.465], [-3.187, 3.684, 7.465], [-1.593, 0.923, 7.465], [-6.375, -1.838, 7.466], [-4.781, -4.6, 7.465], [-7.969, -4.6, 7.466], [-7.969, -8.281, 8.091], [-3.187, 0.002, 8.091], [-6.375, -5.52, 8.093], [-4.781, 2.763, 8.092], [-4.781, -2.76, 8.092], [-7.97, -2.759, 8.091], [-6.376, 0.003, 8.092], [-9.564, -5.52, 8.091], [-7.97, -8.282, 10.048], [-3.187, 0.003, 10.049], [-4.781, -2.761, 10.05], [-7.97, -2.759, 10.049], [-4.782, 2.762, 10.052], [-6.375, -5.521, 10.051], [-6.377, 0.003, 10.051], [-9.566, -5.522, 10.05], [-1.593, 0.924, 10.757], [-3.186, -1.84, 10.757], [-6.376, -1.839, 10.754], [-3.189, 3.683, 10.757], [-4.783, -4.6, 10.762], [-7.97, -4.6, 10.756], [-4.782, 0.921, 10.758], [-9.563, -1.84, 10.759], [-1.589, -0.904, 12.32], [-6.389, -3.67, 12.324], [-4.774, -0.929, 12.307], [-7.957, -6.439, 12.322], [-9.574, -3.696, 12.318], [-7.963, -0.916, 12.335], [-3.199, 1.838, 12.336], [-6.381, 1.841, 12.342], [-9.02, -2.508, 15.708], [-1.369, 1.896, 15.748], [-1.858, -2.07, 15.785], [-5.387, -0.401, 15.76], [-5.614, -4.264, 15.909]]}}], "run_times": ["structure search with the learned potential PET-MAD, 2 runs (167 to 170 atoms): 936 to 942 s each on 16 vCPUs (AMD EPYC).", "r²SCAN relaxation in our DFT code, 2 runs (167 to 170 atoms): 160 to 361 s each on 16 vCPUs (AMD EPYC).", "r²SCAN single point in our DFT code (170 atoms): 307 s on 16 vCPUs (AMD EPYC).", "r²SCAN single point in our DFT code (167 atoms): 144 s on 16 vCPUs (AMD EPYC)."]}